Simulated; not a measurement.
{"formula": "Nb4NiBi2", "space_group": "I4/mcm", "property": "orbital make-up of the electronic states", "method": {"name": "r²SCAN, with Löwdin's projections of the states", "program": "our DFT code", "known_error": "In our tests on 61 crystals, our DFT code and VASP agreed within 0.05 eV on a centre and 1 point on a share nine times in ten, but another choice of orbitals often changes a share by 10 to 60% of itself, and typically moves a centre by 0.1 eV, or by 0.3 for an early metal's d and 0.7 for a metal's p."}, "notes": ["Our DFT code projects the states on free atoms' orbitals, made orthogonal by Löwdin's method, and our own script averages over energy, so counts and shares are approximate.", "A shell's centre is the mean energy of the middle 80% of its filled states, over all its element's atoms, and its marks are the means around their 10% and 90% points. Its count includes its share of the bonds, so a formally empty shell has one too.", "Energies are from the Fermi level, and states are counted down to −12 eV, or −17 for Nb 4d, Bi 6s and Bi 6p. A shell may have gaps between its marks, so its centre is a mean and needn't be a level. Weight in a distant band can pull a mark far out, and the centre too.", "Densities of states are of both spins, and are converged to about 5%, except beside narrow peaks and in dips. Those at the Fermi level are averaged over about 0.1 eV, so beside a steep edge they take in its tail.", "The rest of the states lies in shells that aren't named, such as most elements' outer s, or in no orbital, as between the atoms. Most metals' empty p shells aren't projected on, so their neighbours' counts and shares take in part of that weight.", "These states are calculated without spin–orbit coupling, which would split Bi 6p."], "values": {"filled_shells": {"Nb 4d": {"electrons_per_atom": 4.3, "centre_eV": -2.16, "lower_mark_eV": -4.7, "upper_mark_eV": -0.4}, "Ni 3d": {"electrons_per_atom": 8.7, "centre_eV": -2.8, "lower_mark_eV": -3.9, "upper_mark_eV": -1.0}, "Bi 6s": {"electrons_per_atom": 1.6, "centre_eV": -11.6, "lower_mark_eV": -12.2, "upper_mark_eV": -7.6}, "Bi 6p": {"electrons_per_atom": 3.4, "centre_eV": -3.32, "lower_mark_eV": -5.2, "upper_mark_eV": -1.2}}, "states_at_the_fermi_level_per_eV_per_atom": 0.88, "mean_states_per_eV_per_atom_in_ranges_from_the_fermi_level": {"−1.5 to 0 eV": 0.94, "−0.3 to 0 eV": 0.92, "0 to 0.3 eV": 0.79, "0 to 1.5 eV": 0.7}, "shares_at_the_fermi_level_percent": {"Nb 4d": 73, "Ni 3d": 16, "Bi 6p": 6, "the rest": 5}, "states_at_the_fermi_level_per_eV_per_atom_of_its_element": {"Nb 4d": 1.12, "Ni 3d": 0.99, "Bi 6s": 0.012, "Bi 6p": 0.19}}, "structure": {"cell": {"a": 10.749, "c": 4.817}, "sites": [["Nb", "16k", 0.0828, 0.1987, 0], ["Ni", "4a", 0, 0, 0.25], ["Bi", "8h", 0.1403, 0.6403, 0]], "relaxed_in": "r²SCAN", "starting_structure": "a calculated one, made by putting other elements into a structure from the Materials Project or the Crystallography Open Database and relaxing it with the learned potential PET-OMat"}, "ground_state": {"method": "r²SCAN", "program": "our DFT code", "energy_above_hull_meV_per_atom": 28, "magnetic_order": "none"}, "notes_on_the_results": {"notes": ["Within 1.5 eV of the Fermi level the density of states, per eV and atom and averaged over about 0.1 eV, is highest (1.59) at −1.30 eV. It stays above half of that from −2.03 to −1.02 eV, which reaches beyond those 1.5 eV. Within 1.5 eV of the Fermi level it is lowest (0.48) at +1.10 eV."]}, "run_times": {"this_property": ["Our DFT code, r²SCAN single point with density of states (14 atoms, 8×8×8 k-mesh, 15×15×15 k-mesh for the density of states): 70 s on 16 vCPUs (AMD EPYC)."]}}